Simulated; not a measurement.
{"formula": "ScNi4Si2", "space_group": "P4_2/mnm", "property": "Bader charges", "method": {"name": "r²SCAN, with Bader's analysis of the density", "program": "our DFT code", "known_error": "In our tests on over 100 crystals, our DFT code's and VASP's mean charges of an element differed by 0.01 e in the median, and by about 0.3 e at most, in perchlorates, where our DFT code's match a calculation with all the electrons."}, "notes": ["A Bader charge is not an oxidation state: in a salt it's usually smaller, and in an alloy it also counts how the atoms share the space.", "Our own script averages the atoms' charges, and gives any maximum of the density on a bond between two like atoms of a non-metal or metalloid to those atoms.", "Electrons between the atoms, as in an electride, count as an atom's unless the density has a maximum there."], "values": {"mean_charges_e": {"Sc": 1.64, "Ni": -0.43, "Si": 0.04}, "mean_basin_volumes_Å3": {"Sc": 10.4, "Ni": 12.5, "Si": 13.4}}, "structure": {"cell": {"a": 6.98, "c": 3.586}, "sites": [["Sc", "2a", 0, 0, 0], ["Ni", "8i", 0.1634, 0.584, 0], ["Si", "4f", 0.2779, 0.2779, 0]], "relaxed_in": "r²SCAN", "starting_structure": "a calculated one from the Alexandria database"}, "ground_state": {"method": "r²SCAN", "program": "our DFT code", "energy_above_hull_meV_per_atom": 41, "magnetic_order": "none"}, "run_times": {"this_property": ["Our DFT code, r²SCAN single point with Bader charges (14 atoms, 504 k-points): 72 s on 4 vCPUs (Intel Xeon)."]}}